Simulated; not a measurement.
{"material": "Mg2Ru5B4", "space_group": "Pbam (55)", "method": "Plane-wave PAW DFT in our DFT code, on a perfect, fully ordered crystal, which may really be disordered, or stable only at another pressure or temperature. The main method, r²SCAN, relaxed it at 0 K within its space group, and searched its primitive cell for a lower electronic or magnetic state. Its Fermi surface is in r²SCAN, PBEsol, LAK (the meta-GGA of Lebeda, Aschebrock and Kümmel), HSE06 and r²SCAN with spin–orbit coupling, all from that structure and any moments, with no further search. Spin–orbit coupling is left out unless it's named. The interpolated bands were cut into sheets at a row of energies, for a thermal mean at 295 K, and Chambers's formula was summed over the electrons' semiclassical orbits on them, without magnetic breakdown. Except in any section on phonons, the scattering isn't calculated. Every state is assumed to have either the same mean free path λ or the same relaxation time, whose size then cancels from the weak-field Hall coefficient. In r²SCAN, PBEsol, LAK and r²SCAN with spin–orbit coupling the sheets are the program's coarser ones, since the run with the usual ones failed. The Hall tensors for assumed scattering in r²SCAN, PBEsol, LAK and r²SCAN with spin–orbit coupling, at 295 K, and any bands' parts of them, come instead from further runs, in which our own code summed the weak-field limit of Chambers's formula over the sheets' triangles, with no orbits. Those sheets were cut at the usual accuracy, though in r²SCAN with spin–orbit coupling without the program's optional refinement.", "definitions": "The Hall tensor R is that of E = (R B) × J, and is negative for electrons. Its mean is a third of its trace. The Hall density is 1/|eR|, from that mean, and counts the carriers only for a single round pocket. ρλ is the resistivity times an equal path, and its mean is that of the mean conductivity. The Hall mobility is the size of the mean R over the mean resistivity, so in an anisotropic metal it mixes directions. It's left out where the anisotropy is extreme, or puts it above the mobility for every choice of axes. The ballistic conductance is per area of the named plane. x lies along a, y in the plane of a and b, and z at right angles to both.", "tests": "Our tests, as shares of a Hall tensor's largest component (or of 0.5e-10 m³/C, if that is more), for assumed scattering: in the main method, finer meshes and sheets moved about 4,000 metals' tensors at 0 K by a median 0.3%, about one in 100 by over 10%, and the worst by 56%. Our own sum over the triangles stands in for the orbits where the usual sheets failed, where ρλ differs over tenfold between directions, or where the tensors at 0 and 295 K lie very far apart. In PBEsol, VASP with BoltzTraP2 repeated 131 cells of up to 8 atoms within a median 2.5% for equal paths and 5% for equal times, though a tenth were over about 20% off, and the worst 73%. The finer settings moved the mean transverse magnetoresistance at 100 T nm by a median 0.3% of itself and up to 20%, where it's over 0.001%. HSE06's k-mesh is twice as coarse as the others', and neither it nor the phonons' meshes were tested.", "lab_check": "Our Hall coefficients missed their lab check, which was fixed beforehand for equal paths. In 15 nonmagnetic compounds at room temperature, two of them silicides and none an aluminide, the main method's differed from the measured ones by a median 59%, with one sign wrong, and 5 of 14 elements' signs were wrong too. For equal times the compounds' differed by 57%, with no sign wrong. With the phonons' own scattering they differed by 39%, with no sign wrong, in the 14 that gave a value. Most of the measurements are of films or were read off figures, and three doubtful ones were left out. Other studies of three of our worst misses, which we looked for only afterwards, differ from those used by up to tenfold and lie nearer to ours, so these figures may overstate our errors up to twofold.", "doubts": ["Some of these results are doubtful; see the notes after them."], "with_the_phonons'_scattering": "Its phonons weren't calculated, so its stability is unchecked too.", "Hall_coefficient_at_295_K_for_assumed_scattering_1e-10_m3_C": {"r²SCAN": {"equal_mean_free_paths": {"field along a": 3.4, "field along b": 4.71, "field along c": -1.12, "mean": 2.33}, "equal_relaxation_times": {"field along a": 4.12, "field along b": 4.98, "field along c": 2.33, "mean": 3.81}}, "PBEsol": {"equal_mean_free_paths": {"field along a": 3.26, "field along b": 4.46, "field along c": -1.5, "mean": 2.07}, "equal_relaxation_times": {"field along a": 4.05, "field along b": 4.79, "field along c": 0.858, "mean": 3.23}}, "LAK": {"equal_mean_free_paths": {"field along a": 4.34, "field along b": 4.91, "field along c": -2.49, "mean": 2.26}, "equal_relaxation_times": {"field along a": 4.31, "field along b": 5.12, "field along c": 3.04, "mean": 4.16}}, "HSE06": {"equal_mean_free_paths": {"field along a": 4.65, "field along b": 5.05, "field along c": -7.07, "mean": 0.876}, "equal_relaxation_times": {"field along a": 4.19, "field along b": 5.12, "field along c": -0.342, "mean": 2.99}}, "r²SCAN with spin–orbit coupling": {"equal_mean_free_paths": {"field along a": 3.08, "field along b": 4.64, "field along c": -2.22, "mean": 1.83}, "equal_relaxation_times": {"field along a": 4.05, "field along b": 4.95, "field along c": 0.102, "mean": 3.03}}}, "its_mean_for_equal_paths": {"sign": "All 5 methods with a value have it positive, though they share that assumption.", "range_across_methods_1e-10_m3_C": 1.45, "as_percent_of_their_mean_size": 78.0}, "from_that_mean": {"r²SCAN": {"sign": "as of holes", "Hall_density_1e22_per_cm3": 2.68, "Hall_density_per_atom": 0.299, "Hall_mobility_for_each_nm_of_path_cm2_V_s": 1.35}, "PBEsol": {"sign": "as of holes", "Hall_density_1e22_per_cm3": 3.01, "Hall_density_per_atom": 0.337, "Hall_mobility_for_each_nm_of_path_cm2_V_s": 1.2}, "LAK": {"sign": "as of holes", "Hall_density_1e22_per_cm3": 2.77, "Hall_density_per_atom": 0.309, "Hall_mobility_for_each_nm_of_path_cm2_V_s": 1.26}, "HSE06": {"sign": "as of holes", "Hall_density_1e22_per_cm3": 7.13, "Hall_density_per_atom": 0.798, "Hall_mobility_for_each_nm_of_path_cm2_V_s": 0.388}, "r²SCAN with spin–orbit coupling": {"sign": "as of holes", "Hall_density_1e22_per_cm3": 3.41, "Hall_density_per_atom": 0.381, "Hall_mobility_for_each_nm_of_path_cm2_V_s": 1.02}}, "by_band_in_r²SCAN_for_equal_paths": {"about": "The bands near the Fermi level, upwards in energy, but for those with next to no part. Two that a screw axis sticks together on a face of the zone count as one.", "bands": [{"percent_of_the_conductivity": 0.2, "part_of_the_mean_Hall_coefficient_1e-10_m3_C": 0.06}, {"percent_of_the_conductivity": 9.5, "part_of_the_mean_Hall_coefficient_1e-10_m3_C": 2.86}, {"percent_of_the_conductivity": 42.8, "part_of_the_mean_Hall_coefficient_1e-10_m3_C": -0.546}, {"percent_of_the_conductivity": 47.6, "part_of_the_mean_Hall_coefficient_1e-10_m3_C": -0.04}]}, "magnetoresistance": {"about": "The rise of the resistivity in a field, in % and to no finer than 0.001, for equal paths. It depends only on the field times the path. A mean is over fields and currents along x, y and z. These values have no lab check.", "transverse_mean": {"r²SCAN": {"100 T nm": 3.0, "1000 T nm": 53.0}, "PBEsol": {"100 T nm": 3.0, "1000 T nm": 53.0}, "LAK": {"100 T nm": 2.8, "1000 T nm": 53.0}, "HSE06": {"100 T nm": 2.3, "1000 T nm": 50.0}, "r²SCAN with spin–orbit coupling": {"100 T nm": 3.0, "1000 T nm": 61.0}}, "longitudinal_mean": {"r²SCAN": {"100 T nm": 0.92, "1000 T nm": 15.0}, "PBEsol": {"100 T nm": 0.91, "1000 T nm": 15.0}, "LAK": {"100 T nm": 0.91, "1000 T nm": 16.0}, "HSE06": {"100 T nm": 0.76, "1000 T nm": 15.0}, "r²SCAN with spin–orbit coupling": {"100 T nm": 0.82, "1000 T nm": 14.0}}, "in_r²SCAN_at_100_T_nm": {"field along x": {"current along x": 1.6, "current along y": 6.3, "current along z": 0.89}, "field along y": {"current along x": 2.5, "current along y": 0.91, "current along z": 0.54}, "field along z": {"current along x": 3.5, "current along y": 4.6, "current along z": 0.2}}}, "Fermi_surface": {"r²SCAN": {"rho_lambda_1e-16_ohm_m2": {"along a": 31.5, "along b": 18.5, "along c": 11.4, "mean": 17.3}, "mean_speed_1e5_m_s": 3.61, "ballistic_conductance_1e15_S_m2": {"(001)": 0.553, "(100)": 0.268, "(010)": 0.408, "(110)": 0.347, "(101)": 0.536, "(011)": 0.546, "(111)": 0.529}}, "PBEsol": {"rho_lambda_1e-16_ohm_m2": {"along a": 30.7, "along b": 19.1, "along c": 11.3, "mean": 17.3}, "mean_speed_1e5_m_s": 3.46, "ballistic_conductance_1e15_S_m2": {"(001)": 0.556, "(100)": 0.272, "(010)": 0.403, "(110)": 0.344, "(101)": 0.539, "(011)": 0.549, "(111)": 0.532}}, "LAK": {"rho_lambda_1e-16_ohm_m2": {"along a": 31.7, "along b": 18.7, "along c": 12.1, "mean": 17.9}, "mean_speed_1e5_m_s": 3.65, "ballistic_conductance_1e15_S_m2": {"(001)": 0.527, "(100)": 0.265, "(010)": 0.401, "(110)": 0.344, "(101)": 0.512, "(011)": 0.522, "(111)": 0.506}}, "HSE06": {"rho_lambda_1e-16_ohm_m2": {"along a": 34.6, "along b": 20.6, "along c": 18.0, "mean": 22.5}, "mean_speed_1e5_m_s": 5.1, "ballistic_conductance_1e15_S_m2": {"(001)": 0.379, "(100)": 0.238, "(010)": 0.347, "(110)": 0.304, "(101)": 0.37, "(011)": 0.38, "(111)": 0.37}}, "r²SCAN with spin–orbit coupling": {"rho_lambda_1e-16_ohm_m2": {"along a": 33.2, "along b": 20.3, "along c": 11.3, "mean": 17.9}, "mean_speed_1e5_m_s": 3.49, "ballistic_conductance_1e15_S_m2": {"(001)": 0.556, "(100)": 0.254, "(010)": 0.381, "(110)": 0.327, "(101)": 0.535, "(011)": 0.542, "(111)": 0.523}}}, "at_0_K": {"Hall_coefficient_1e-10_m3_C": {"r²SCAN": {"equal_mean_free_paths": {"field along a": 3.12, "field along b": 4.07, "field along c": 1.24, "mean": 2.81}, "equal_relaxation_times": {"field along a": 4.12, "field along b": 4.96, "field along c": 2.8, "mean": 3.96}}}, "largest_change_of_a_component_with_finer_meshes_and_sheets_in_r²SCAN": {"equal_mean_free_paths": {"1e-10_m3_C": 0.023, "percent_of_the_largest_component": 0.6}, "equal_relaxation_times": {"1e-10_m3_C": 0.015, "percent_of_the_largest_component": 0.3}}}, "copper_calculated_likewise": {"Hall_coefficient_at_295_K_1e-10_m3_C": {"with_the_phonons'_scattering": {"r²SCAN": -0.399, "PBEsol": -0.389, "RPBE": -0.477}, "equal_mean_free_paths": {"r²SCAN": -0.357, "PBEsol": -0.358, "LAK": -0.35, "HSE06": -0.375}, "equal_relaxation_times": {"r²SCAN": -0.452, "PBEsol": -0.453, "LAK": -0.444, "HSE06": -0.472}}, "transverse_magnetoresistance_at_100_T_nm_percent": {"r²SCAN": 0.027, "PBEsol": 0.027, "LAK": 0.027, "HSE06": 0.028}}, "structure_in_r²SCAN": {"conventional_cell": {"lengths_A": [8.3558, 9.9948, 2.9474], "angles_deg": [90.0, 90.0, 90.0]}, "primitive_vectors_A": [[8.3558, 0.0, 0.0], [0.0, 9.9948, 0.0], [0.0, 0.0, 2.9474]], "fractional_sites": [["Mg", 0.1474, 0.1847, 0.0], ["Mg", 0.8526, 0.8153, 0.0], ["Mg", 0.3526, 0.6847, 0.0], ["Mg", 0.6474, 0.3153, 0.0], ["Ru", 0.0, 0.0, 0.5], ["Ru", 0.5, 0.5, 0.5], ["Ru", 0.1053, 0.7376, 0.5], ["Ru", 0.8947, 0.2624, 0.5], ["Ru", 0.3947, 0.2376, 0.5], ["Ru", 0.6053, 0.7624, 0.5], ["Ru", 0.1555, 0.4521, 0.5], ["Ru", 0.8445, 0.5479, 0.5], ["Ru", 0.3445, 0.9521, 0.5], ["Ru", 0.6555, 0.0479, 0.5], ["B", 0.0398, 0.5892, 0.0], ["B", 0.9602, 0.4108, 0.0], ["B", 0.4602, 0.0892, 0.0], ["B", 0.5398, 0.9108, 0.0], ["B", 0.1478, 0.8972, 0.0], ["B", 0.8522, 0.1028, 0.0], ["B", 0.3522, 0.3972, 0.0], ["B", 0.6478, 0.6028, 0.0]]}, "notes_on_the_results": {"doubts": ["In HSE06 the program warned of a possible lower state, with a gap or unpaired spins, though true metals can get that warning too. None was searched for.", "For a field along at least one axis, the Hall coefficient's sign depends on the scattering.", "In r²SCAN its ρλ differs 2.8-fold between directions, so a polycrystal's Hall coefficient can lie far from this mean.", "In r²SCAN and PBEsol the Hall tensor's terms change sharply with energy, which our row of energies may not resolve, so at 295 K it may be 10% off or more."]}, "run_times": ["r²SCAN relaxation of the crystal, with a search for lower electronic states, in our DFT code (22 atoms): 426 s on 32 vCPUs (Intel Xeon).", "r²SCAN Fermi sheets at 295 K, with their orbits in a magnetic field, in our DFT code, in which at least one calculation stopped for want of memory: 156 s on 16 vCPUs (AMD EPYC).", "r²SCAN Fermi sheets at 295 K, with their orbits in a magnetic field, in our DFT code (22 atoms): 192 s on 16 vCPUs (Intel Xeon).", "r²SCAN Fermi sheets at 0 K, with their orbits in a magnetic field, in our DFT code, 2 runs (22 atoms): 145 s each on 16 vCPUs (Intel Xeon).", "PBEsol Fermi sheets at 295 K, with their orbits in a magnetic field, in our DFT code, in which at least one calculation stopped for want of memory: 252 s on 16 vCPUs (Intel Xeon).", "PBEsol Fermi sheets at 295 K, with their orbits in a magnetic field, in our DFT code (22 atoms): 69 s on 16 vCPUs (Intel Xeon).", "LAK Fermi sheets at 295 K, with their orbits in a magnetic field, in our DFT code, in which at least one calculation stopped for want of memory: 548 s on 16 vCPUs (Intel Xeon).", "LAK Fermi sheets at 295 K, with their orbits in a magnetic field, in our DFT code (22 atoms): 94 s on 16 vCPUs (AMD EPYC 9755).", "HSE06 Fermi sheets at 295 K, with their orbits in a magnetic field, in our DFT code (22 atoms): 1,009 s on 16 vCPUs (Intel Xeon).", "r²SCAN with spin–orbit coupling Fermi sheets at 295 K, with their orbits in a magnetic field, in our DFT code, in which at least one calculation stopped for want of memory: 651 s on 16 vCPUs (Intel Xeon).", "r²SCAN with spin–orbit coupling Fermi sheets at 295 K, with their orbits in a magnetic field, in our DFT code (22 atoms): 108 s on 16 vCPUs (AMD EPYC).", "r²SCAN Fermi sheets at 295 K, for the sum over their triangles, in our DFT code (22 atoms): 320 s on 16 vCPUs (AMD EPYC).", "PBEsol Fermi sheets at 295 K, for the sum over their triangles, in our DFT code, 2 runs (22 atoms): 53 to 537 s each on 16 vCPUs (AMD EPYC, Intel Xeon).", "LAK Fermi sheets at 295 K, for the sum over their triangles, in our DFT code, 2 runs (22 atoms): 114 to 357 s each on 16 vCPUs (AMD EPYC).", "r²SCAN with spin–orbit coupling Fermi sheets at 295 K, for the sum over their triangles, in our DFT code (22 atoms): 226 s on 16 vCPUs (AMD EPYC)."]}